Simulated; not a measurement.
{"formula": "CaSb3O4Br3", "space_group": "I4mm", "property": "relaxed structure and formation energy", "method": {"name": "r²SCAN+rVV10", "program": "our DFT code", "known_error": "On layered crystals in our tests, it missed measured formation enthalpies by 0.08 eV per atom and volumes by 1.9% on average. Its competing phases and elements may have used any of our builds. Put on one zero, their energies agreed within 0.13 meV per atom in nine of ten, but about one magnetic run in fifty ended in another state."}, "notes": ["The values with spin–orbit coupling rest on a further run, with no atom moved. All the others leave it out. In our tests on six compounds, our DFT code and VASP differed by 0.01 eV per atom on average in the coupling's effect on the formation energy.", "The hull is built from a list of measured and predicted phases of these elements, in the same method. Most of those were relaxed by a learned potential and then loosely by DFT, which in a few left the potential's cell as it was.", "A label such as Sb1 counts that element's sites, in the structure's order.", "Our list of phases has no other structure of this formula, so none was compared.", "The gap in r²SCAN+rVV10 is typically 20 to 30% too narrow, by our tests."], "structure": {"cell": {"a": 3.795, "c": 29.187}, "sites": [["Ca", "2a", 0, 0, 0], ["Sb", "2a", 0, 0, 0.2756], ["Sb", "2a", 0, 0, 0.4215], ["Sb", "2a", 0, 0, 0.6926], ["O", "4b", 0, 0.5, 0.2354], ["O", "4b", 0, 0.5, 0.4524], ["Br", "2a", 0, 0, 0.1419], ["Br", "2a", 0, 0, 0.5505], ["Br", "2a", 0, 0, 0.8313]], "relaxed_in": "r²SCAN+rVV10", "before_relaxation": {"source": "a calculated one, made by putting other elements into a structure from the Materials Project or the Crystallography Open Database and relaxing it with the learned potential PET-OMat", "space_group": "I4mm", "cell": {"a": 3.826, "c": 32.616}, "sites": [["Ca", "2a", 0, 0, 0], ["Sb", "2a", 0, 0, 0.2752], ["Sb", "2a", 0, 0, 0.4277], ["Sb", "2a", 0, 0, 0.6999], ["O", "4b", 0, 0.5, 0.2382], ["O", "4b", 0, 0.5, 0.4556], ["Br", "2a", 0, 0, 0.1513], ["Br", "2a", 0, 0, 0.5448], ["Br", "2a", 0, 0, 0.8265]]}}, "values": {"formation_energy_eV_per_atom": -1.587, "energy_above_hull_meV_per_atom": 36, "cohesive_energy_eV_per_atom": 3.99, "band_gap_eV": 1.15, "gap_is_direct": false, "least_direct_gap_eV": 1.37, "density_g_per_cm3": 5.6, "volume_Å3_per_atom": 19.1, "magnetic_order": "none", "formation_energy_with_spin_orbit_eV_per_atom": -1.574, "band_gap_with_spin_orbit_eV": 1.13, "least_direct_gap_with_spin_orbit_eV": 1.31, "dimensions_of_bonding": 2, "is_polar": true, "nearest_neighbours_Å": {"Sb–O": 2.1, "Ca–O": 2.35, "Ca–Br": 3.06, "Sb–Br": 3.06}, "neighbours": {"Ca": "4 O at 2.35 Å and 4 Br at 3.06 Å [CaO₄Br₄ square antiprism]", "Sb1": "4 O at 2.23 Å and 4 Br at 3.14 Å", "Sb2": "4 O at 2.10 Å, 4 Ca at 3.53 Å and 5 Br at 3.76 Å", "Sb3": "4 O at 2.27 Å and 4 Br at 3.06 Å [SbO₄Br₄ square antiprism]", "O1": "4 Sb (2 at 2.23 and 2 at 2.27 Å)", "O2": "2 Sb at 2.10 Å (129° apart) and 2 Ca at 2.35 Å", "Br1": "4 Sb at 3.06 Å", "Br2": "4 Ca at 3.06 Å", "Br3": "8 Sb (4 at 3.14 and 4 at 3.76 Å)"}, "shortest_distances_of_other_pairs_Å": {"Sb–Sb": 3.62, "Ca–Ca": 3.79}, "lowest_mixture_of_other_formulas": [{"formula": "SbOBr", "space_group": "P2_1/c", "share_of_atoms": 0.545, "formation_energy_eV_per_atom": -1.133, "structure_is_from": "the Materials Project"}, {"formula": "CaSbO2Br", "space_group": "Cmcm", "share_of_atoms": 0.455, "formation_energy_eV_per_atom": -2.21, "structure_is_from": "Alexandria"}], "energy_above_that_mixture_meV_per_atom": 36}, "notes_on_the_results": {"notes": ["DFT reaches this structure both by itself and after a learned potential has taken the relaxation's first steps. No distortion of lower symmetry was looked for, except any that an order of spins or orbitals brings, so the crystal may be unstable against one.", "Through its 4 O and 4 Br, Ca shares faces with 4 Ca and 4 Sb, and corners with 4 Ca. Through its 4 O and 4 Br, Sb1 shares faces with 5 Sb, edges with 8 Sb, and corners with 8 Sb. Through its 4 O and 5 Br, Sb2 shares faces with 4 Ca and 5 Sb, edges with 4 Sb, and corners with 8 Sb. Through its 4 O and 4 Br, Sb3 shares faces with 4 Sb, edges with 4 Sb, and corners with 4 Sb.", "The strongest bonds, judged by their lengths, form layers, and the shortest contact between those is Sb–Br at 3.76 Å.", "The formation energy is relative to fcc Ca, rhombohedral Sb, O₂ molecules and solid Br₂.", "No moments survive from a start with parallel spins.", "The band gap is indirect, from the zone-boundary point k = (0.5, 0, 0.5) to the zone-boundary point k = (0, 0, 1). The least direct gap lies at Γ. Here k is in the reciprocal axes of the conventional cell."]}, "run_times": {"relaxation_and_ground_state": ["Our DFT code, r²SCAN+rVV10 single point, 3 runs (11 atoms, 49 k-points): from 7 s to 18 s (both of those: spin-polarised) on 4 vCPUs, summing to 34 s.", "Our DFT code, r²SCAN+rVV10 relaxation, 4 runs (11 atoms): from 7 s (49 k-points, 2 steps) to 16 s (49 k-points, 9 steps) on 4 vCPUs, summing to 47 s.", "Our DFT code, r²SCAN+rVV10 relaxation (11 atoms, 200 k-points, 2 steps): 10 s on 16 vCPUs (Intel Xeon).", "Our DFT code, r²SCAN+rVV10 single point with band energies, 2 runs (11 atoms, 49 k-points): 16 s (bands at 19 k-points) and 21 s (bands at 44 k-points) on 4 vCPUs (Intel Xeon).", "Our DFT code, r²SCAN+rVV10+SOC single point with band energies (11 atoms, 49 k-points, bands at 9 k-points): 11 s on 16 vCPUs (Intel Xeon).", "Together these used 13 vCPU-minutes."]}}